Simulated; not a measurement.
{"series": "Guests making the same hops into vacancies of amorphous Ru₇₂B₂₈, in which only the guest changes", "guest": "Si", "host": "amorphous Ru₇₂B₂₈", "what": "One Si atom on a site of Ru, hopping into a vacancy of that site's element beside it. A real glass needn't diffuse by vacancies, which can close up, above all when it's warm.", "method": "Plane-wave PAW DFT in our DFT code, in neutral cells at the host's own lattice, with a Gaussian smearing of 0.1 eV and no vibrational terms. r²SCAN relaxed the atoms to about 0.025 eV/Å, and ran climbing-image elastic bands to 0.06, at the one k-point (¼, ¼, ¼) and without the program's default test that a top has only one unstable direction. Its energies are single points with a search for lower electronic states, on a shifted 2×2×2 mesh, with a smooth cutoff centred on 510 eV, and are extrapolated to no smearing. PBEsol and RPBE have the same structures, scaled to the host's volume in that functional, with no relaxation or search of their own, so a very low barrier can come out negative. They start from r²SCAN's state, or for a foreign guest from V to Ni afresh, with a moment on it.", "search": "The learned potential PET-MAD-S 1.6 tried 24 random vacancies, each with up to three of its nearest like atoms. 24 stayed open at both ends of a hop with a barrier, and each took its easiest such hop. r²SCAN ran 12 of them for the host's own atom, and these are among those that it confirmed. So they aren't a fair sample of all its sites, and probably favour that atom over a guest. A guest starts from that atom's band. The potential also relaxed three bowed paths for it, and r²SCAN ran the lowest that went another way, if that was about as low. Other neighbours' hops, and the vacancy's way back round the guest, weren't tried.", "definitions": "The substitution energy is that of exchanging a host atom for the guest, with both elements as reservoirs. It and the binding count from any lower state to which the host relaxed once its atom was put back (host_settled_by_eV). A vacancy's formation energy is against its own element too. The binding is positive where the guest makes the vacancy cheaper to form. The barrier is the path's top over its start. The activation over the host's own atom is the guest's barrier, less that atom's on the same hop and less the binding. An element's reference is its crystal, relaxed in each functional: diamond-type Si; hexagonal close-packed Ru. A rate is (kT/h) exp(−barrier/kT), with that prefactor assumed, for a guest that is already at the start. It ignores the hop back, and so is no rate of diffusion. Neighbours lie within 0.45 Å of the sum of the two covalent radii. Charges and volumes are Bader's, and are null where the program warned of unstable basins at or beside the guest, and for Be, whose charges proved erratic. Moments are Hirshfeld's, and in a host that is otherwise no magnet a small one on the cell alone may be an artefact. atoms_near lists those within 3.6 Å of the guest, by their x, y and z from it in Å. band is at the one k-point, and gives each image's distance of the guest from its start in Å, and its energy in eV. Of the other bands, an unfinished one was usually stopped as too high, so its top is no saddle, and one to no well ends under 0.05 eV below its top. band's_warnings are the program's own codes. estimated_change_at_a_relaxed_volume_eV comes from the pressures and the bulk modulus, and isn't included in any value.", "lab_check": "This missed its check. In 16 cases in Pd–Cu–Si and Fe–Ni–B glasses, changes between guests in the main method's mean activation over the host's own atom were set against those in measured activation energies of diffusion (as tabulated by Faupel et al., Rev. Mod. Phys., 2003). They were off by a mean of 0.92 eV, or 105% of their measured size, and 20 of the 45 over 0.3 eV had the right sign. No barrier, binding, substitution energy or vacancy's energy was checked by itself.", "known_errors": "Sites differ, and one guest's barriers in one host scatter by a median 60% of their mean. A missed path leaves a barrier too high. Twice as many bowed paths from another seed moved 48 barriers by a mean of 0.000 eV (0.0% of their mean size). Going from the one k-point to the mesh moved 1309 barriers of voids and vacancies by a mean of 0.05 eV (5% of their mean size), and a 3×3×3 mesh then moved 16 voids' barriers by a mean of 0.02 eV (1% of their mean size). VASP's r²SCAN, on the same structures, differed from 23 barriers by a mean of 0.005 eV (0.5% of their mean size). The test of a top's order left 13 voids' barriers unchanged, 12 of them in metallic glasses. Three more, in trial cells of nitrides, gave no comparison, as the repeat found a lower start. No larger cell was tried.", "the_host": {"cells": "3 periodic cells with no surface, chosen from four or five for a low energy and no strong Bragg peak, though so small a cell can be partly ordered or demixed. Learned potentials quenched them from the melt (NEP89, under 1 GPa, at about 10, 40 and 600 K/ps). The learned PET-MAD-S 1.6 annealed each briefly and kept whichever of 270 or more local disturbances, swaps of unlike atoms among them, lowered it, and r²SCAN relaxed it to about zero stress. Such a glass can still settle further, and a deposited film can be more porous, less pure or crystalline.", "atoms_in_a_cell": {"B": 30, "Ru": 78}, "in_r²SCAN_without_spin": {"density_g_cm3": 10.73, "one_cell's_rough_bulk_modulus_GPa": 310, "states_at_the_Fermi_level_per_eV_and_atom": 0.76, "mean_Bader_charges_e": {"B": -0.12, "Ru": 0.05}}}, "over_the_hops": {"on_Ru_sites": {"substitution_energy_eV": {"count": 4, "mean": {"r²SCAN": -0.88, "PBEsol": -1.0, "RPBE": -0.84}, "r²SCAN's_range": [-1.3, -0.32], "r²SCAN's_standard_error": 0.22, "methods'_agreement_beyond_0.05_eV": {"on_each_member's_sign": {"agree": 4, "disagree": 0}, "on_each_pair's_order": {"agree": 6, "disagree": 0}}}, "binding_to_the_vacancy_eV": {"count": 4, "mean": {"r²SCAN": 0.11, "PBEsol": 0.16, "RPBE": 0.09}, "r²SCAN's_range": [-0.1, 0.44], "r²SCAN's_standard_error": 0.12, "methods'_agreement_beyond_0.05_eV": {"on_each_member's_sign": {"agree": 2, "disagree": 0, "too_close_to_tell": 2}, "on_each_pair's_order": {"agree": 6, "disagree": 0}}}, "barrier_eV": {"count": 4, "mean": {"r²SCAN": 0.85, "PBEsol": 0.81, "RPBE": 0.79}, "r²SCAN's_range": [0.19, 1.35], "r²SCAN's_standard_error": 0.24, "methods'_agreement_beyond_0.05_eV": {"on_each_member's_sign": {"agree": 4, "disagree": 0}, "on_each_pair's_order": {"agree": 6, "disagree": 0}}}, "activation_over_the_host's_own_atom_eV": {"count": 4, "mean": {"r²SCAN": -0.05, "PBEsol": -0.12, "RPBE": -0.01}, "r²SCAN's_range": [-1.25, 0.87], "r²SCAN's_standard_error": 0.46, "methods'_agreement_beyond_0.05_eV": {"on_each_member's_sign": {"agree": 4, "disagree": 0}, "on_each_pair's_order": {"agree": 6, "disagree": 0}}}}}, "hops": [{"hop": 1, "cell": 1, "between_sites_of": "Ru", "barrier_eV": {"r²SCAN": 0.19, "PBEsol": 0.11, "RPBE": 0.14}, "end_over_start_eV": {"r²SCAN": 0.12, "PBEsol": 0.02, "RPBE": 0.09}, "substitution_energy_eV": {"r²SCAN": -0.74, "PBEsol": -0.86, "RPBE": -0.69}, "binding_to_the_vacancy_eV": {"r²SCAN": -0.1, "PBEsol": 0.01, "RPBE": -0.13}, "activation_over_the_host's_own_atom_eV": {"r²SCAN": -0.23, "PBEsol": -0.31, "RPBE": -0.18}, "barrier_of_the_host's_own_atom_eV": {"r²SCAN": 0.53, "PBEsol": 0.41, "RPBE": 0.45}, "vacancy's_formation_energy_with_no_guest_eV": {"r²SCAN": 1.32, "PBEsol": 1.59, "RPBE": 1.26}, "barrier_in_VASP_on_the_same_structures_eV": {"r²SCAN": 0.19}, "log10_of_the_hop's_rate_per_s": {"100 °C": {"r²SCAN": 10.3, "PBEsol": 11.3, "RPBE": 11.1, "spread": 1.0}, "400 °C": {"r²SCAN": 11.7, "PBEsol": 12.3, "RPBE": 12.1, "spread": 0.6}}, "in_r²SCAN": {"with_no_vacancy": {"distance_from_the_site_Å": 0.2, "neighbours": {"B": {"count": 2, "shortest_Å": 2.16, "mean_Å": 2.2}, "Ru": {"count": 8, "shortest_Å": 2.46, "mean_Å": 2.58}}, "charge_e": 0.84, "volume_Å³": 9.6, "moment_μB": 0.0}, "at_the_start": {"neighbours": {"B": {"count": 2, "shortest_Å": 2.11, "mean_Å": 2.14}, "Ru": {"count": 7, "shortest_Å": 2.42, "mean_Å": 2.62}}, "charge_e": 1.11, "volume_Å³": 10.3, "moment_μB": 0.0, "atoms_near": "B 1.00 1.12 1.48; B -0.02 -2.04 0.79; B -0.88 2.03 -0.96; Ru -1.36 -1.85 -0.75; Ru 0.07 0.74 -2.30; Ru -1.43 1.70 1.10; Ru 1.57 -0.94 1.91; Ru 1.32 2.40 -0.32; Ru -1.91 -0.91 1.84; Ru -2.55 0.55 -1.09; Ru 0.34 -2.01 -2.71; Ru -0.32 0.70 3.33; Ru 3.25 0.98 0.49"}, "at_the_top": {"neighbours": {"B": {"count": 2, "shortest_Å": 2.19, "mean_Å": 2.19}, "Ru": {"count": 5, "shortest_Å": 2.37, "mean_Å": 2.58}}, "charge_e": 0.91, "volume_Å³": 11.5, "moment_μB": 0.0, "atoms_near": "B 0.29 1.28 1.75; B -0.64 -1.81 1.07; Ru -0.59 0.97 -2.08; Ru 1.02 -0.76 2.14; Ru -1.93 -1.52 -0.47; Ru 0.60 2.50 -0.03; B -1.53 2.23 -0.70; Ru 2.63 1.16 0.71; Ru -0.26 -1.77 -2.45; Ru -2.08 2.00 1.35; Ru 2.19 1.34 -1.88; B 1.91 -2.32 -1.30; Ru -2.56 -0.69 2.12; Ru -3.19 0.80 -0.83; B 0.58 -3.03 1.58; Ru 0.12 -3.51 -0.44"}, "moving_most_across_the_top": "the guest", "at_the_end": {"neighbours": {"B": {"count": 2, "shortest_Å": 2.33, "mean_Å": 2.35}, "Ru": {"count": 7, "shortest_Å": 2.4, "mean_Å": 2.65}}, "charge_e": 0.7, "volume_Å³": 12.0, "moment_μB": 0.0}, "jump_Å": 1.27, "neighbours_left_behind": 3, "other_atoms_that_moved_over_1_Å": [], "band": [[0.0, 0.0], [0.2, 0.06], [0.4, 0.17], [0.7, 0.25], [0.9, 0.24], [1.1, 0.21], [1.3, 0.18], [1.3, 0.19], [1.3, 0.19], [1.3, 0.18]], "other_bands'_tops_eV": ["0.26"], "moved_with_spin": false, "rise_in_the_cell's_pressure_from_start_to_top_GPa": -0.13, "estimated_change_at_a_relaxed_volume_eV": {"barrier": -0.01}}}, {"hop": 2, "cell": 1, "between_sites_of": "Ru", "doubts": ["Some of these results are doubtful; see the notes after them."], "barrier_eV": {"r²SCAN": 0.99, "PBEsol": 1.06, "RPBE": 0.93}, "end_over_start_eV": {"r²SCAN": 0.98, "PBEsol": 1.05, "RPBE": 0.93}, "substitution_energy_eV": {"r²SCAN": -1.18, "PBEsol": -1.26, "RPBE": -1.14}, "binding_to_the_vacancy_eV": {"r²SCAN": 0.01, "PBEsol": 0.1, "RPBE": -0.01}, "activation_over_the_host's_own_atom_eV": {"r²SCAN": 0.42, "PBEsol": 0.39, "RPBE": 0.48}, "barrier_of_the_host's_own_atom_eV": {"r²SCAN": 0.56, "PBEsol": 0.57, "RPBE": 0.46}, "vacancy's_formation_energy_with_no_guest_eV": {"r²SCAN": 1.85, "PBEsol": 2.08, "RPBE": 1.79}, "log10_of_the_hop's_rate_per_s": {"100 °C": {"r²SCAN": -0.5, "PBEsol": -1.4, "RPBE": 0.4, "spread": 1.8}, "400 °C": {"r²SCAN": 5.7, "PBEsol": 5.2, "RPBE": 6.2, "spread": 1.0}}, "in_r²SCAN": {"with_no_vacancy": {"distance_from_the_site_Å": 0.3, "neighbours": {"Ru": {"count": 8, "shortest_Å": 2.44, "mean_Å": 2.57}}, "charge_e": 0.66, "volume_Å³": 10.7, "moment_μB": 0.0}, "at_the_start": {"neighbours": {"Ru": {"count": 7, "shortest_Å": 2.41, "mean_Å": 2.58}}, "charge_e": 0.66, "volume_Å³": 11.8, "moment_μB": 0.0, "atoms_near": "Ru 2.12 0.93 -0.68; B -1.69 -0.24 -1.72; B -1.00 -1.83 -1.25; Ru -1.70 0.50 1.70; Ru 1.29 1.17 1.80; Ru 0.25 -1.44 2.08; Ru 0.37 -0.52 -2.46; Ru -1.86 1.68 -0.89; Ru -0.14 2.94 0.32; Ru -2.80 -1.24 -0.19; B 2.92 -0.61 0.71; Ru 0.36 2.34 -2.40; B 2.35 -1.06 -2.24; B -0.32 0.35 3.38; B 2.27 -2.08 1.63; Ru -1.18 -3.26 0.39"}, "at_the_top": {"neighbours": {"B": {"count": 3, "shortest_Å": 2.15, "mean_Å": 2.21}, "Ru": {"count": 8, "shortest_Å": 2.46, "mean_Å": 2.71}}, "charge_e": 1.07, "volume_Å³": 9.8, "moment_μB": 0.0, "atoms_near": "B 0.83 1.21 1.58; B -0.01 -2.19 -0.12; B 1.13 0.72 -1.84; Ru -1.92 -1.35 0.74; Ru -1.00 1.09 -2.01; B 1.08 -0.50 2.21; B -2.38 -0.12 -0.80; Ru 1.22 -1.37 -1.87; Ru 0.61 2.55 -0.09; Ru 2.14 -1.59 0.77; Ru -0.96 0.22 2.64; Ru 2.72 1.04 -0.53; Ru -1.44 -1.83 -1.83; Ru -0.02 -2.37 2.13; B -3.03 1.43 -1.12"}, "moving_most_across_the_top": "Ru, 2.8 Å from the guest", "at_the_end": {"neighbours": {"B": {"count": 4, "shortest_Å": 2.14, "mean_Å": 2.25}, "Ru": {"count": 7, "shortest_Å": 2.45, "mean_Å": 2.68}}, "charge_e": 1.15, "volume_Å³": 9.5, "moment_μB": 0.0}, "jump_Å": 2.22, "neighbours_left_behind": 4, "other_atoms_that_moved_over_1_Å": [], "band": [[0.0, 0.0], [0.2, 0.04], [0.5, 0.27], [1.3, 0.86], [1.7, 0.81], [1.8, 0.85], [1.8, 0.84], [2.0, 0.89], [2.2, 0.95], [2.2, 0.99], [2.2, 0.97]], "moved_with_spin": false, "rise_in_the_cell's_pressure_from_start_to_top_GPa": 0.5, "estimated_change_at_a_relaxed_volume_eV": {"barrier": 0.02}}, "notes_on_the_results": {"doubts": ["The end lies under 0.05 eV below the top, on the band or in the single points, so the guest may fall straight back."]}}, {"hop": 3, "cell": 2, "between_sites_of": "Ru", "barrier_eV": {"r²SCAN": 1.35, "PBEsol": 1.28, "RPBE": 1.23}, "end_over_start_eV": {"r²SCAN": 1.24, "PBEsol": 1.23, "RPBE": 1.15}, "substitution_energy_eV": {"r²SCAN": -1.3, "PBEsol": -1.41, "RPBE": -1.21}, "binding_to_the_vacancy_eV": {"r²SCAN": 0.11, "PBEsol": 0.17, "RPBE": 0.12}, "activation_over_the_host's_own_atom_eV": {"r²SCAN": 0.87, "PBEsol": 0.76, "RPBE": 0.77}, "barrier_of_the_host's_own_atom_eV": {"r²SCAN": 0.37, "PBEsol": 0.34, "RPBE": 0.35}, "vacancy's_formation_energy_with_no_guest_eV": {"r²SCAN": 1.36, "PBEsol": 1.6, "RPBE": 1.32}, "log10_of_the_hop's_rate_per_s": {"100 °C": {"r²SCAN": -5.3, "PBEsol": -4.3, "RPBE": -3.7, "spread": 1.6}, "400 °C": {"r²SCAN": 3.1, "PBEsol": 3.6, "RPBE": 4.0, "spread": 0.9}}, "in_r²SCAN": {"with_no_vacancy": {"distance_from_the_site_Å": 0.1, "neighbours": {"B": {"count": 1, "shortest_Å": 2.31, "mean_Å": 2.31}, "Ru": {"count": 10, "shortest_Å": 2.36, "mean_Å": 2.62}}, "charge_e": 0.69, "volume_Å³": 10.3, "moment_μB": 0.0}, "at_the_start": {"neighbours": {"B": {"count": 1, "shortest_Å": 2.26, "mean_Å": 2.26}, "Ru": {"count": 9, "shortest_Å": 2.4, "mean_Å": 2.64}}, "charge_e": 0.6, "volume_Å³": 11.9, "moment_μB": 0.0, "atoms_near": "B -1.88 0.65 -1.06; Ru 1.51 -0.67 1.75; Ru -0.46 -2.30 0.93; Ru 1.97 0.26 -1.71; Ru -0.29 1.83 -1.87; Ru -2.53 -0.53 0.64; Ru 2.04 1.73 0.41; Ru 1.55 -2.13 -0.63; Ru -1.74 2.07 0.53; Ru 0.32 1.67 2.22; B -1.93 0.90 2.24; B 0.04 0.08 -3.16; B -2.76 -0.81 -1.45; Ru -0.84 -0.59 3.15"}, "at_the_top": {"neighbours": {"B": {"count": 2, "shortest_Å": 2.19, "mean_Å": 2.29}, "Ru": {"count": 6, "shortest_Å": 2.37, "mean_Å": 2.67}}, "charge_e": 0.82, "volume_Å³": 11.8, "moment_μB": 0.0, "atoms_near": "B -1.26 1.79 -0.01; Ru 2.13 -0.92 0.49; B -2.32 0.42 -0.43; Ru 0.06 -1.20 2.10; B 0.60 1.23 -2.12; Ru 0.01 -2.61 -0.10; Ru -1.94 0.60 1.68; B -0.26 -0.18 -2.86; Ru 2.54 1.42 -0.65; Ru 1.88 -0.52 -2.26; Ru -2.38 -1.79 0.70; Ru -1.61 1.49 -2.16; Ru 0.24 3.02 -0.86; Ru 1.97 0.48 2.79; Ru -2.77 -1.01 -1.91; Ru -0.33 -2.27 -2.72"}, "moving_most_across_the_top": "the guest", "at_the_end": {"neighbours": {"B": {"count": 2, "shortest_Å": 2.24, "mean_Å": 2.29}, "Ru": {"count": 7, "shortest_Å": 2.31, "mean_Å": 2.59}}, "charge_e": 0.9, "volume_Å³": 10.6, "moment_μB": 0.0}, "jump_Å": 2.55, "neighbours_left_behind": 8, "other_atoms_that_moved_over_1_Å": [], "band": [[0.0, 0.0], [0.1, 0.03], [0.5, 0.35], [1.1, 1.06], [1.6, 1.24], [2.2, 1.17], [2.6, 1.1], [2.5, 1.07]], "moved_with_spin": false, "rise_in_the_cell's_pressure_from_start_to_top_GPa": 0.21, "estimated_change_at_a_relaxed_volume_eV": {"barrier": 0.01}}}, {"hop": 4, "cell": 3, "between_sites_of": "Ru", "doubts": ["Some of these results are doubtful; see the notes after them."], "barrier_eV": {"r²SCAN": 0.88, "PBEsol": 0.77, "RPBE": 0.87}, "end_over_start_eV": {"r²SCAN": 0.8, "PBEsol": 0.67, "RPBE": 0.78}, "substitution_energy_eV": {"r²SCAN": -0.32, "PBEsol": -0.49, "RPBE": -0.32}, "binding_to_the_vacancy_eV": {"r²SCAN": 0.44, "PBEsol": 0.36, "RPBE": 0.4}, "activation_over_the_host's_own_atom_eV": {"r²SCAN": -1.25, "PBEsol": -1.33, "RPBE": -1.09}, "barrier_of_the_host's_own_atom_eV": {"r²SCAN": 1.7, "PBEsol": 1.74, "RPBE": 1.56}, "vacancy's_formation_energy_with_no_guest_eV": {"r²SCAN": 1.11, "PBEsol": 1.45, "RPBE": 1.13}, "log10_of_the_hop's_rate_per_s": {"100 °C": {"r²SCAN": 1.0, "PBEsol": 2.4, "RPBE": 1.1, "spread": 1.4}, "400 °C": {"r²SCAN": 6.5, "PBEsol": 7.4, "RPBE": 6.6, "spread": 0.9}}, "in_r²SCAN": {"with_no_vacancy": {"distance_from_the_site_Å": 0.3, "neighbours": {"B": {"count": 2, "shortest_Å": 2.21, "mean_Å": 2.29}, "Ru": {"count": 9, "shortest_Å": 2.38, "mean_Å": 2.62}}, "charge_e": 1.0, "volume_Å³": 8.9, "moment_μB": 0.0}, "at_the_start": {"neighbours": {"B": {"count": 2, "shortest_Å": 2.13, "mean_Å": 2.2}, "Ru": {"count": 7, "shortest_Å": 2.38, "mean_Å": 2.6}}, "charge_e": 1.1, "volume_Å³": 9.7, "moment_μB": 0.0, "atoms_near": "B -1.05 0.80 -1.67; B 1.52 1.49 0.80; Ru -1.83 -0.35 1.47; Ru 1.33 -1.74 -1.07; B 0.00 -1.18 2.15; Ru 0.41 2.18 -1.14; Ru 2.06 -0.46 1.37; Ru -0.76 -2.49 0.35; Ru -2.34 -0.86 -1.14; Ru 2.71 0.88 -0.91; B 1.73 -0.30 -2.49; Ru 0.01 0.71 3.16; Ru -0.05 2.92 1.63; B -1.51 2.57 -1.96"}, "at_the_top": {"neighbours": {"B": {"count": 1, "shortest_Å": 2.17, "mean_Å": 2.17}, "Ru": {"count": 5, "shortest_Å": 2.26, "mean_Å": 2.47}}, "charge_e": 1.1, "volume_Å³": 10.7, "moment_μB": 0.0, "atoms_near": "B 0.16 -0.46 -2.12; Ru -0.81 -1.66 1.31; Ru 1.05 1.72 1.26; Ru 1.54 1.03 -1.50; Ru -1.39 0.76 2.04; Ru -1.29 -1.97 -1.38; B 2.70 0.28 0.53; B -0.45 1.46 -2.37; B 1.27 -2.22 1.40; B -2.83 1.09 0.26; Ru 1.08 -0.53 2.85; Ru -0.11 2.98 -0.85; B 2.26 -1.19 -2.48; B -0.62 2.76 2.18"}, "moving_most_across_the_top": "B, 3.6 Å from the guest", "at_the_end": {"neighbours": {"B": {"count": 1, "shortest_Å": 2.19, "mean_Å": 2.19}, "Ru": {"count": 6, "shortest_Å": 2.29, "mean_Å": 2.55}}, "charge_e": 1.01, "volume_Å³": 10.9, "moment_μB": 0.0}, "jump_Å": 1.77, "neighbours_left_behind": 5, "other_atoms_that_moved_over_1_Å": ["B 1.0"], "band": [[0.0, 0.0], [0.1, 0.05], [0.4, 0.19], [0.7, 0.42], [0.9, 0.65], [1.3, 0.75], [1.5, 0.75], [1.6, 0.84], [1.6, 0.94], [1.7, 0.89], [1.8, 0.88]], "moved_with_spin": false, "rise_in_the_cell's_pressure_from_start_to_top_GPa": -0.06, "estimated_change_at_a_relaxed_volume_eV": {"barrier": 0.0}}, "notes_on_the_results": {"doubts": ["The motion across the top is chiefly that of other atoms, so the barrier of the hopping atom's own step may differ.", "At the start, a host atom lies over 1 Å from its place in the hop of the host's own atom."]}}], "run_times": ["r²SCAN relaxations and elastic bands in our DFT code, for a hop into a vacancy, 4 runs (107 atoms): 33 to 49 s each on one H200.", "searches for lower electronic states, and single points in r²SCAN, PBEsol and RPBE, in our DFT code, 4 runs (107 atoms): 2,518 to 3,201 s each on 16 vCPUs (AMD EPYC, Intel Xeon).", "a search for paths on the learned potential PET-MAD-S 1.6, 4 runs (107 atoms): 636 to 836 s each on 4 vCPUs (AMD EPYC, Intel Xeon).", "r²SCAN relaxations and elastic bands in our DFT code, for a hop into a vacancy, 4 runs (107 atoms): 29 to 69 s each on one H100.", "searches for lower electronic states, and single points in r²SCAN, PBEsol and RPBE, in our DFT code, 10 runs (107 to 108 atoms): 31 to 115 s each on one H100.", "r²SCAN relaxations in our DFT code, of a guest on the host's site, 4 runs (108 atoms): 143 to 198 s each on 8 vCPUs (AMD EPYC 9755).", "r²SCAN relaxation of an element's crystal in our DFT code, 2 runs (2 atoms): 6 to 12 s each on 8 vCPUs (AMD EPYC).", "PBEsol relaxation of an element's crystal in our DFT code, 2 runs (2 atoms): 5 to 9 s each on 8 vCPUs (AMD EPYC).", "RPBE relaxation of an element's crystal in our DFT code, 2 runs (2 atoms): 6 to 8 s each on 8 vCPUs (AMD EPYC).", "searches for lower electronic states, and single points in r²SCAN, PBEsol and RPBE, in our DFT code, 2 runs (108 atoms): 33 to 41 s each on one H200."]}